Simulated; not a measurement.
{"formula": "Gd3ZnAlS7", "space_group": "P6_3", "property": "Mössbauer parameters", "of": {"nucleus": "155Gd"}, "method": {"name": "r²SCAN", "program": "dft", "known_error": "In our tests its isomer shifts missed 17 measured ones by 0.02 mm/s on average, of a range of 0.7."}, "notes": ["The parameters are for atoms at rest. Velocities are for the γ ray of 86.5 keV. The coupling is eQVzz, for the ground level's tabulated quadrupole moment Q of +1270 mb (Stone, IAEA, INDC(NDS)-0833, 2021).", "The isomer shift is against a source in SmPd₃, from the density at the nucleus by a straight line that is fitted to the measured shifts of 17 sites. Thirteen of those sites are in closely related silicides, and none is in an oxide. In our tests on three metals, Vzz was 0.4 to 1.6 times the measured one.", "Spin–orbit coupling is left out, which can move the gradients at and beside Gd. In our tests it moved some heavy elements' by next to nothing, and Bi's in Bi₂Se₃ by over half.", "The gradients are those of the magnetic state, whose order, uneven filling of the orbitals or slight distortion can give a site a gradient or an asymmetry that the structure's symmetry forbids.", "The remaining notes are on the crystal's structure and ground state.", "The gap in r²SCAN is typically 20 to 30% too narrow, by our tests.", "r²SCAN can choose the wrong magnetic order, or give one to a crystal that really has none."], "caution": "The crystal's structure or ground state is in some doubt; see the notes after the results.", "values": {"sites": {"Gd": {"isomer_shift_mm_per_s": 0.58, "quadrupole_coupling_mm_per_s": -4.59, "Vzz_1e21_V_per_m2": -10.4, "asymmetry": 0.16, "Vzz_axis": "at 43° to its shortest bond (to S)"}}}, "structure": {"cell": {"a": 9.785, "c": 6.21}, "sites": [["Gd", "6c", 0.1524, 0.3792, 0], ["Zn", "2a", 0, 0, 0.1602], ["Al", "2b", "1/3", "2/3", 0.4224], ["S", "2b", "1/3", "2/3", 0.7843], ["S", "6c", 0.0948, 0.572, 0.2686], ["S", "6c", 0.1099, 0.2561, 0.5795]], "relaxed_in": "r²SCAN", "starting_structure": "a calculated one from the Materials Project"}, "ground_state": {"method": "r²SCAN", "program": "dft", "energy_above_hull_meV_per_atom": 41, "magnetic_order": "antiferromagnetic", "kind_of_order_is_decided_in_this_method": false}, "notes_on_the_results": {"notes": ["No hyperfine field is given, since in our tests at Eu and Gd its contact part was 3 to 8 times the whole measured field.", "The remaining notes are on the crystal's structure and ground state.", "The crystal's relaxation moved far from the starting structure.", "The magnetic order is undecided, since the lowest states are too close to rank with confidence."]}, "run_times": {"this_property": ["r²SCAN single point with electric field gradients (24 atoms, 96 k-points, spin-polarised): 2.0 min on 16 vCPUs (AMD EPYC)."]}}